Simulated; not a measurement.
{"formula": "Ta3CSe3", "space_group": "R-3", "property": "plasma frequency and Fermi velocity", "method": {"name": "r²SCAN+rVV10", "program": "The DFT code and BoltzTraP2 26.3.1", "known_error": "In our tests on 28 metals, its plasma frequencies missed the measured ones by 13% in the median and were mostly too high, most of all in the magnets Fe and FeSn, at 1.7 and 2.6 times the measured."}, "notes": ["BoltzTraP2 interpolated the bands from 148 irreducible k-points. The sums over the Fermi surface are at 300 K, without spin–orbit coupling. The plasma frequency is Drude's, unscreened. All electrons are taken to have one mean free path λ, which isn't calculated. Correlations that make electrons heavier are left out."], "structure": {"cell": {"a": 5.713, "c": 27.359}, "sites": [["Ta", "18f", -0.0001, 0.3512, 0.0444], ["C", "6c", 0, 0, 0.3334], ["Se", "18f", -0.0002, 0.3298, 0.8923]], "relaxed_in": "r²SCAN+rVV10", "starting_structure": "a calculated one from the Alexandria database"}, "values": {"plasma_frequency_eV": 1.61, "rms_fermi_velocity_1e5_m_per_s": 2.16, "resistivity_times_mean_free_path_1e-16_ohm_m2": 45.8, "lowest_plasma_frequency_eV": 1.4, "highest_plasma_frequency_eV": 1.7, "resistivity_times_mean_free_path_along_best_axis_1e-16_ohm_m2": 41.9, "resistivity_times_mean_free_path_along_worst_axis_1e-16_ohm_m2": 56.1}, "ground_state": {"method": "r²SCAN+rVV10", "program": "dft", "energy_above_hull_meV_per_atom": 82, "magnetic_order": "none"}, "notes_on_the_results": {"notes": ["The plasma frequency is 1.70 eV in the ab plane and 1.40 along c, with a root mean square of 1.61. On their own k-mesh, these sums have 0.39 states per eV and atom at the Fermi level.", "The resistivity times λ is 41.9 × 10⁻¹⁶ Ω m² in the ab plane and 56.1 along c, with a harmonic mean of 45.8."]}, "run_times": {"this_property": ["r²SCAN+rVV10 single point with band energies, 3 runs (14 atoms, 196 k-points): from 10 s (bands at 148 k-points) to 48 s (bands at 320 k-points) on 16 vCPUs, summing to 72 s.", "BoltzTraP2, band interpolation and Boltzmann transport, 2 runs (14 atoms): 2 s (5 bands, 46 irreducible k-points) and 3 s (6 bands, 148 irreducible k-points) on 4 vCPUs (AMD EPYC).", "Together these used 20 vCPU-minutes."]}}